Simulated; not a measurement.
{"formula": "Ba2Pt5Au5", "space_group": "Pmmm", "property": "relaxed structure and formation energy", "method": {"name": "r²SCAN", "program": "our DFT code", "known_error": "On alloys and other crystals with few anions or none in our tests, it missed measured formation enthalpies by 0.05 eV per atom and volumes by 1.5% on average. Its competing phases and elements may have used any of our builds. Put on one zero, their energies agreed within 0.13 meV per atom in nine of ten, but about one magnetic run in fifty ended in another state."}, "notes": ["A learned potential took the relaxation's first steps, and DFT finished it. No distortion of lower symmetry was looked for, except any that an order of spins or orbitals brings, so the crystal may be unstable against one.", "The values with spin–orbit coupling rest on a further run, with no atom moved. All the others leave it out. In our tests on six compounds, our DFT code and VASP differed by 0.01 eV per atom on average in the coupling's effect on the formation energy.", "The hull is built from a list of measured and predicted phases of these elements, in the same method. Most of those were relaxed by a learned potential and then loosely by DFT, which in a few left the potential's cell as it was.", "In our tests the cohesive energies of 22 transition metals missed by 0.4 eV per atom on average, and a compound carries its elements' errors in proportion.", "The states at the Fermi level are averaged over about 0.1 eV.", "A label such as Ba1 counts that element's sites, in the structure's order.", "The formation energy is relative to bcc Ba, fcc Pt and fcc Au.", "Our list of phases has no other structure of this formula, so none was compared."], "values": {"formation_energy_eV_per_atom": -0.563, "energy_above_hull_meV_per_atom": 0, "cohesive_energy_eV_per_atom": 4.7, "band_gap_eV": 0.0, "states_at_fermi_level_per_eV_per_atom": 0.42, "unenhanced_sommerfeld_coefficient_mJ_per_K2_per_mol_of_atoms": 0.98, "density_g_per_cm3": 15.0, "volume_Å3_per_atom": 20.61, "magnetic_order": "none", "formation_energy_with_spin_orbit_eV_per_atom": -0.547, "band_gap_with_spin_orbit_eV": 0.0, "states_at_fermi_level_with_spin_orbit_per_eV_per_atom": 0.45, "dimensions_of_bonding": 3, "is_polar": false, "nearest_neighbours_Å": {"Pt–Au": 2.76, "Au–Au": 2.82, "Ba–Au": 3.2}, "neighbours": {"Ba1": "10 Au (2 at 3.27, 4 at 3.29 and 4 at 3.59 Å) and 8 Pt at 3.64 Å", "Ba2": "6 Au (2 at 3.20 and 4 at 3.25 Å) and 12 Pt (8 at 3.58 and 4 at 3.59 Å)", "Pt1": "4 Au at 2.78 Å, 4 Pt at 2.80 Å and 4 Ba at 3.59 Å [icosahedron]", "Pt2": "5 Au (4 at 2.76 and 1 at 2.86 Å), 3 Pt (1 at 2.80 and 2 at 2.81 Å) and 4 Ba (2 at 3.58 and 2 at 3.64 Å) [icosahedron]", "Au1": "4 Au at 2.82 Å, 4 Pt at 2.86 Å and 4 Ba at 3.59 Å [icosahedron]", "Au2": "6 Pt (4 at 2.76 and 2 at 2.78 Å), 3 Au (2 at 3.21 and 1 at 3.28 Å) and 3 Ba (2 at 3.25 and 1 at 3.27 Å)", "Au3": "4 Pt at 2.76 Å, 5 Au (2 at 2.82, 2 at 3.21 and 1 at 3.42 Å) and 3 Ba (1 at 3.20 and 2 at 3.29 Å)"}, "lowest_mixture_of_other_formulas": [{"formula": "BaPt3Au2", "space_group": "P6/mmm", "share_of_atoms": 0.833, "formation_energy_eV_per_atom": -0.56, "structure_is_from": "OQMD"}, {"formula": "BaAu5", "space_group": "P6/mmm", "share_of_atoms": 0.167, "formation_energy_eV_per_atom": -0.486, "structure_is_from": "the Materials Project"}], "energy_above_that_mixture_meV_per_atom": -16}, "structure": {"cell": {"a": 4.479, "b": 5.621, "c": 9.823}, "sites": [["Ba", "1a", 0, 0, 0], ["Ba", "1g", 0, 0.5, 0.5], ["Pt", "1d", 0.5, 0, 0.5], ["Pt", "4v", 0.5, 0.2503, 0.2539], ["Au", "1f", 0.5, 0.5, 0], ["Au", "2q", 0, 0, 0.333], ["Au", "2r", 0, 0.5, 0.1743]], "relaxed_in": "r²SCAN", "before_relaxation": {"source": "a calculated one from the Alexandria database", "space_group": "Pmmm", "cell": {"a": 4.524, "b": 5.678, "c": 9.934}, "sites": [["Ba", "1a", 0, 0, 0], ["Ba", "1g", 0, 0.5, 0.5], ["Pt", "1d", 0.5, 0, 0.5], ["Pt", "4v", 0.5, 0.2507, 0.2543], ["Au", "1f", 0.5, 0.5, 0], ["Au", "2q", 0, 0, 0.3322], ["Au", "2r", 0, 0.5, 0.1754]]}}, "notes_on_the_results": {"notes": ["The relaxed crystal is itself among the listed phases, one from Alexandria.", "No lower state came from starting with parallel spins."]}, "run_times": {"relaxation_and_ground_state": ["The learned potential PET-MAD, first guess at the structure, which DFT may not use (12 atoms): 9 s on 4 vCPUs (Intel Xeon).", "Our DFT code, r²SCAN single point, 4 runs (12 atoms): from 17 s (40 k-points, spin-polarised) to 37 s (140 k-points, spin-polarised, light settings) on 4 vCPUs (AMD EPYC), summing to 1.8 min.", "Our DFT code, r²SCAN single point (12 atoms, 360 k-points): 8 s on 16 vCPUs (AMD EPYC).", "Our DFT code, r²SCAN relaxation (12 atoms, 168 k-points, 4 steps): 12 s on 16 vCPUs (AMD EPYC).", "Our DFT code, r²SCAN single point with band energies (12 atoms, 180 k-points, bands at 192 k-points): 15 s on 16 vCPUs (AMD EPYC).", "Our DFT code, r²SCAN single point with density of states (12 atoms, 105 k-points, 840-point k-mesh for the density of states): 11 s on 16 vCPUs (AMD EPYC).", "Our DFT code, r²SCAN+SOC single point with density of states (12 atoms, 105 k-points, 840-point k-mesh for the density of states): 63 s on 16 vCPUs (AMD EPYC).", "Together these used 37 vCPU-minutes."]}}